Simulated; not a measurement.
{"formula": "C24H16N2", "space_group": "P-1", "property": "electric field gradients and quadrupole couplings", "method": {"name": "r²SCAN+rVV10", "program": "dft", "known_error": "In our tests on 74 crystals, 83 quadrupole couplings of various elements lay typically 10% from the measured ones, and within 25% four times in five, though small ones can be far off."}, "notes": ["The gradients are for atoms at rest. Vzz is the tensor's principal value of largest size. A coupling is the size of eQVzz/h, for the isotope's tabulated quadrupole moment Q (Stone, IAEA, INDC(NDS)-0833, 2021). A site's number counts its element's sites in the structure's order.", "Our tests had no ²H, and no ¹⁴N in a molecule. Where water or a CH₃, NH₃ or NH₄ group turns, a measured coupling is an average, and can be far smaller."], "caution": "The crystal's structure or ground state is in some doubt; see the notes after the results.", "values": {"sites": {"C1": {"Vzz_1e21_V_per_m2": -3.84, "asymmetry": 0.08}, "C2": {"Vzz_1e21_V_per_m2": 2.73, "asymmetry": 0.34}, "C3": {"Vzz_1e21_V_per_m2": 3.09, "asymmetry": 0.15}, "C4": {"Vzz_1e21_V_per_m2": -1.79, "asymmetry": 0.14}, "C5": {"Vzz_1e21_V_per_m2": 3.17, "asymmetry": 0.18}, "C6": {"Vzz_1e21_V_per_m2": 3.58, "asymmetry": 0.23}, "C7": {"Vzz_1e21_V_per_m2": 3.07, "asymmetry": 0.13}, "C8": {"Vzz_1e21_V_per_m2": 2.84, "asymmetry": 0.18}, "C9": {"Vzz_1e21_V_per_m2": 2.85, "asymmetry": 0.2}, "C10": {"Vzz_1e21_V_per_m2": 2.33, "asymmetry": 0.79}, "C11": {"Vzz_1e21_V_per_m2": 2.72, "asymmetry": 0.17}, "C12": {"Vzz_1e21_V_per_m2": 3.04, "asymmetry": 0.1}, "H1": {"Vzz_1e21_V_per_m2": 2.88, "asymmetry": 0.07, "isotope": "2H", "quadrupole_coupling_size_MHz": 0.199, "highest_NQR_line_MHz": 0.153}, "H2": {"Vzz_1e21_V_per_m2": 2.84, "asymmetry": 0.08, "isotope": "2H", "quadrupole_coupling_size_MHz": 0.196, "highest_NQR_line_MHz": 0.151}, "H3": {"Vzz_1e21_V_per_m2": 2.86, "asymmetry": 0.07, "isotope": "2H", "quadrupole_coupling_size_MHz": 0.198, "highest_NQR_line_MHz": 0.152}, "H4": {"Vzz_1e21_V_per_m2": 2.9, "asymmetry": 0.07, "isotope": "2H", "quadrupole_coupling_size_MHz": 0.201, "highest_NQR_line_MHz": 0.154}, "H5": {"Vzz_1e21_V_per_m2": 2.8, "asymmetry": 0.06, "isotope": "2H", "quadrupole_coupling_size_MHz": 0.193, "highest_NQR_line_MHz": 0.148}, "H6": {"Vzz_1e21_V_per_m2": 2.88, "asymmetry": 0.08, "isotope": "2H", "quadrupole_coupling_size_MHz": 0.199, "highest_NQR_line_MHz": 0.153}, "H7": {"Vzz_1e21_V_per_m2": 2.69, "asymmetry": 0.09, "isotope": "2H", "quadrupole_coupling_size_MHz": 0.186, "highest_NQR_line_MHz": 0.144}, "H8": {"Vzz_1e21_V_per_m2": 2.9, "asymmetry": 0.05, "isotope": "2H", "quadrupole_coupling_size_MHz": 0.2, "highest_NQR_line_MHz": 0.153}, "N": {"Vzz_1e21_V_per_m2": -7.77, "asymmetry": 0.09, "Vzz_axis": "towards a neighbouring C", "isotope": "14N", "quadrupole_coupling_size_MHz": 3.84, "highest_NQR_line_MHz": 2.97}}}, "structure": {"cell": {"a": 6.644, "b": 7.964, "c": 9.139, "alpha": 81.33, "beta": 70.87, "gamma": 62.6}, "sites": [["C", "2i", 0.0268, 0.2184, 0.371], ["C", "2i", 0.1115, 0.9344, 0.8451], ["C", "2i", 0.1356, 0.9972, 0.0903], ["C", "2i", 0.1881, 0.7994, 0.5859], ["C", "2i", 0.2427, 0.9347, 0.9391], ["C", "2i", 0.2445, 0.8644, 0.6893], ["C", "2i", 0.2849, 0.3264, 0.7737], ["C", "2i", 0.3023, 0.6272, 0.3435], ["C", "2i", 0.3354, 0.4241, 0.8599], ["C", "2i", 0.351, 0.7262, 0.4312], ["C", "2i", 0.4399, 0.251, 0.6303], ["C", "2i", 0.4577, 0.553, 0.1998], ["H", "2i", 0.1238, 0.3078, 0.8184], ["H", "2i", 0.1443, 0.6042, 0.3891], ["H", "2i", 0.2449, 0.9888, 0.1592], ["H", "2i", 0.2129, 0.4832, 0.9718], ["H", "2i", 0.4334, 0.8819, 0.8904], ["H", "2i", 0.3958, 0.1755, 0.5662], ["H", "2i", 0.4234, 0.8517, 0.6541], ["H", "2i", 0.4177, 0.4737, 0.1361], ["N", "2i", 0.197, 0.2402, 0.3385]], "relaxed_in": "r²SCAN+rVV10", "starting_structure": "a measured one from the Crystallography Open Database"}, "ground_state": {"method": "r²SCAN+rVV10", "program": "dft", "energy_above_hull_meV_per_atom": 227, "magnetic_order": "none"}, "notes_on_the_results": {"notes": ["By Löwdin's projections, N's p orbital along the axis of Vzz holds 1.49 electrons, and the two across it 1.12 each on average. These counts move charge from anions to cations, so they compare only between sites with like neighbours, and to about 0.03 electron. In our tests such counts followed large changes of a gradient, but not always those of about 10%.", "The remaining notes are on the crystal's structure and ground state.", "Its volume ends 8% smaller and its cell's b ends 7% shorter than in the measured structure from which it began. The calculation leaves out thermal and zero-point expansion.", "In our tests on crystals of molecules, so narrow a gap in r²SCAN+rVV10 was typically 25 to 40% narrower than HSE06's, which may itself be too narrow."]}, "run_times": {"this_property": ["r²SCAN+rVV10 single point with electric field gradients (42 atoms, 120 k-points): 16 s on 16 vCPUs (AMD EPYC).", "r²SCAN+rVV10 single point (42 atoms, 120 k-points): 28 s on 16 vCPUs (AMD EPYC).", "Together these used 12 vCPU-minutes."]}}